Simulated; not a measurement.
{"formula": "RbK3Zn2H8", "space_group": "P-3m1", "property": "band gap", "method": {"name": "HSE06, without phonons or spin–orbit coupling, but for the values that name the coupling", "program": "dft", "known_error": "In our tests on crystals other than halides to which it gave 4 to 6 eV, HSE06 missed 14 measured band gaps by 0.4 eV on average, nearly always too narrow, and 28 edges of absorption by as much, either way."}, "values": {"band_gap_eV": 4.26, "gap_type": "direct", "valence_top_at": "Γ", "conduction_bottom_at": "Γ", "least_direct_gap_eV": 4.26, "band_gap_with_spin_orbit_eV": 4.26}, "structure": {"cell": {"a": 5.745, "c": 9.201}, "sites": [["Rb", "1a", 0, 0, 0], ["K", "1b", 0, 0, 0.5], ["K", "2d", "1/3", "2/3", 0.2657], ["Zn", "2d", "1/3", "2/3", 0.7131], ["H", "2d", "1/3", "2/3", 0.5371], ["H", "6i", 0.1773, 0.8227, 0.7689]], "relaxed_in": "r²SCAN", "starting_structure": "a calculated one from the Alexandria database"}, "ground_state": {"method": "r²SCAN", "program": "dft", "energy_above_hull_meV_per_atom": 53, "band_gap_eV": 3.59, "magnetic_order": "none"}, "notes_on_the_results": {"notes": ["Spin–orbit coupling doesn't change the gap in r²SCAN on this structure, and so is taken not to change HSE06's."]}, "run_times": {"this_property": ["HSE06 single point with band energies (14 atoms, 36 k-points, bands at 3 k-points): 30 s on 16 vCPUs (Intel Xeon).", "r²SCAN+SOC single point with band energies (14 atoms, 48 k-points, with a search for the band edges over many further k-points): 8 s on 16 vCPUs (Intel Xeon).", "Together these used 10 vCPU-minutes.", "Of these, the runs added for a study of the band edges with spin–orbit coupling (methods run: r²SCAN+SOC) used 2.1 vCPU-minutes.", "A calculation may also rest on runs that weren't added for it."]}}